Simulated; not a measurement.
{"formula": "BiCu2Te3", "space_group": "Cc", "property": "electric field gradients and quadrupole couplings", "method": {"name": "r²SCAN+rVV10", "program": "dft", "known_error": "In our tests on 74 crystals, 83 quadrupole couplings of various elements lay typically 10% from the measured ones, and within 25% four times in five, though small ones can be far off."}, "notes": ["The gradients are for atoms at rest. Vzz is the tensor's principal value of largest size. A coupling is the size of eQVzz/h, for the isotope's tabulated quadrupole moment Q (Stone, IAEA, INDC(NDS)-0833, 2021, and for Bi arXiv:2503.19488). A site's number counts its element's sites in the structure's order. The gradients are calculated with harder PAW data than usual, which can change the gradients at elements other than Bi by about a tenth.", "Spin–orbit coupling is left out, which can move the gradients at and beside Bi and Te. In our tests it moved some heavy elements' by next to nothing, and Bi's in Bi₂Se₃ by over half."], "structure": {"cell": {"a": 7.119, "b": 14.511, "c": 7.039, "beta": 107.37}, "sites": [["Bi", "4a", 0, 0.0933, 0], ["Cu", "4a", 0.0218, 0.2664, 0.4647], ["Cu", "4a", 0.5154, 0.0755, 0.4634], ["Te", "4a", 0.3838, 0.3826, 0.0678], ["Te", "4a", 0.3836, 0.2184, 0.5907], ["Te", "4a", 0.4315, 0.0792, 0.0872]], "relaxed_in": "r²SCAN+rVV10", "starting_structure": "a calculated one from the Alexandria database"}, "values": {"sites": {"Bi": {"Vzz_1e21_V_per_m2": -9.59, "asymmetry": 0.57, "Vzz_axis": "at 45° to its shortest bond (to Te)", "isotope": "209Bi", "quadrupole_coupling_size_MHz": 97.8, "highest_NQR_line_MHz": 15.9}, "Cu1": {"Vzz_1e21_V_per_m2": 1.5, "asymmetry": 0.59, "isotope": "63Cu", "quadrupole_coupling_size_MHz": 7.99, "highest_NQR_line_MHz": 4.22}, "Cu2": {"Vzz_1e21_V_per_m2": -1.15, "asymmetry": 0.47, "isotope": "63Cu", "quadrupole_coupling_size_MHz": 6.11, "highest_NQR_line_MHz": 3.17}, "Te1": {"Vzz_1e21_V_per_m2": 32.0, "asymmetry": 0.26}, "Te2": {"Vzz_1e21_V_per_m2": 17.5, "asymmetry": 0.26}, "Te3": {"Vzz_1e21_V_per_m2": 31.4, "asymmetry": 0.24}}}, "ground_state": {"method": "r²SCAN+rVV10", "program": "dft", "energy_above_hull_meV_per_atom": 102, "magnetic_order": "none"}, "notes_on_the_results": {"notes": ["By Löwdin's projections, Bi's p orbital along the axis of Vzz holds 0.94 electrons, and the two across it 0.88 each on average. These counts move charge from anions to cations, so they compare only between sites with like neighbours, and to about 0.03 electron. In our tests an imbalance of under 0.2 electron followed the gradient poorly.", "At Cu1, Cu2, Te1, Te2 and Te3, a coarser mesh of k-points may change the gradient by up to a quarter, or by 0.04 × 10²¹ V/m² where it is small."]}, "run_times": {"this_property": ["r²SCAN+rVV10 single point with electric field gradients, 2 runs (12 atoms, 800 eV cutoff): 45 s (270 k-points) and 2.8 min (600 k-points) on 16 vCPUs.", "r²SCAN+rVV10 single point (12 atoms, 270 k-points): 69 s on 16 vCPUs (Intel Xeon).", "Together these used 76 vCPU-minutes."]}}